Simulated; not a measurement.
{"formula": "Nb4AlC2S", "space_group": "P-6m2", "property": "relaxed structure and formation energy", "method": {"name": "r²SCAN", "program": "dft", "known_error": "On alloys and other crystals with few anions or none in our tests, it missed measured formation enthalpies by 0.05 eV per atom and volumes by 1.5% on average. Its competing phases and elements may have used any of our builds. Put on one zero, their energies agreed within 0.13 meV per atom in nine of ten, but about one magnetic run in fifty ended in another state."}, "notes": ["A learned potential took the relaxation's first steps, and DFT finished it. No distortion of lower symmetry was looked for, except any that an order of spins or orbitals brings, so the crystal may be unstable against one.", "The hull is built from a list of measured and predicted phases of these elements, in the same method. Most of those were relaxed by a learned potential and then loosely by DFT, which in a few left the potential's cell as it was.", "In our tests the cohesive energies of 22 transition metals missed by 0.4 eV per atom on average, and a compound carries its elements' errors in proportion.", "The states at the Fermi level are averaged over about 0.1 eV.", "A label such as Nb1 counts that element's sites, in the structure's order.", "Our list of phases has no other structure of this formula, so none was compared."], "structure": {"cell": {"a": 3.21, "c": 12.727}, "sites": [["Nb", "2g", 0, 0, 0.3583], ["Nb", "2h", "1/3", "2/3", 0.1741], ["Al", "1a", 0, 0, 0], ["C", "2i", "2/3", "1/3", 0.2646], ["S", "1d", "1/3", "2/3", 0.5]], "relaxed_in": "r²SCAN", "before_relaxation": {"source": "a calculated one from the Open Quantum Materials Database", "space_group": "P-6m2", "cell": {"a": 3.217, "c": 12.814}, "sites": [["Nb", "2g", 0, 0, 0.358], ["Nb", "2h", "1/3", "2/3", 0.1728], ["Al", "1a", 0, 0, 0], ["C", "2i", "2/3", "1/3", 0.2632], ["S", "1d", "1/3", "2/3", 0.5]]}}, "values": {"formation_energy_eV_per_atom": -0.75, "energy_above_hull_meV_per_atom": 30, "cohesive_energy_eV_per_atom": 6.69, "band_gap_eV": 0.0, "states_at_fermi_level_per_eV_per_atom": 0.29, "unenhanced_sommerfeld_coefficient_mJ_per_K2_per_mol_of_atoms": 0.68, "density_g_per_cm3": 6.65, "volume_Å3_per_atom": 14.2, "magnetic_order": "none", "dimensions_of_bonding": 3, "is_polar": false, "nearest_neighbours_Å": {"Nb–C": 2.18, "Nb–S": 2.59, "Nb–Al": 2.89}, "neighbours": {"Nb1": "3 C at 2.20 Å, 3 S at 2.59 Å and 9 Nb (3 at 2.99 and 6 at 3.21 Å) [NbC₃S₃ octahedron, angles 77 to 94°]", "Nb2": "3 C at 2.18 Å, 3 Al at 2.89 Å and 9 Nb (3 at 2.99 and 6 at 3.21 Å)", "Al": "6 Nb at 2.89 Å and 6 Al at 3.21 Å [anticuboctahedron]", "C": "6 Nb (3 at 2.18 and 3 at 2.20 Å)", "S": "6 Nb at 2.59 Å"}, "lowest_mixture_of_other_formulas": [{"formula": "Nb6C5", "space_group": "P3_112", "share_of_atoms": 0.425, "formation_energy_eV_per_atom": -0.702, "structure_is_by_analogy": true}, {"formula": "Nb3Al2C", "space_group": "P4_132", "share_of_atoms": 0.342, "formation_energy_eV_per_atom": -0.555, "structure_is_from": "the Materials Project"}, {"formula": "Nb3S4", "space_group": "P6_3/m", "share_of_atoms": 0.219, "formation_energy_eV_per_atom": -1.303, "structure_is_from": "the Materials Project"}, {"formula": "NbAl3", "space_group": "I4/mmm", "share_of_atoms": 0.015, "formation_energy_eV_per_atom": -0.481, "structure_is_from": "the Materials Project"}], "energy_above_that_mixture_meV_per_atom": 30}, "notes_on_the_results": {"notes": ["Through its 3 C and 3 S, Nb1 shares a face with 1 Nb, edges with 9 Nb, and corners with 9 Nb (Nb–C/S–Nb 138 to 179°). Through its 3 C, Nb2 shares edges with 3 Nb, and corners with 9 Nb (Nb–C–Nb 95 to 179°). That count leaves out Al.", "The formation energy is relative to bcc Nb, fcc Al, graphite and orthorhombic S₈.", "No lower state came from starting with parallel spins."]}, "run_times": {"relaxation_and_ground_state": ["The learned potential PET-MAD, first guess at the structure, which DFT may not use (8 atoms): 15 s on 4 vCPUs (AMD EPYC).", "r²SCAN single point, 5 runs (8 atoms): from 7 s (363 k-points, light settings) to 11 s (900 k-points) on 4 vCPUs (AMD EPYC), summing to 49 s.", "r²SCAN relaxation (8 atoms, 432 k-points, 6 steps): 12 s on 4 vCPUs (AMD EPYC).", "r²SCAN single point with band energies (8 atoms, 432 k-points, bands at 184 k-points): 16 s on 4 vCPUs (AMD EPYC).", "Together these used 6.1 vCPU-minutes."]}}